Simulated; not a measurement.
{"title": "A matched pair for the selective deposition of Mo: MoF₆, with SiMe₂(NMe₂)₂ as the inhibitor, on TiN(100) and on Al₂O₃", "precursor": "MoF₆ [molybdenum hexafluoride]", "inhibitor": "SiMe₂(NMe₂)₂ [bis(dimethylamino)dimethylsilane]", "co-reactant": "H₂ [hydrogen]", "series": ["Selective deposition: each precursor, after SiMe₂(NMe₂)₂ [bis(dimethylamino)dimethylsilane], on two surfaces. The first is bare TiN(100), and the second is amorphous Al₂O₃ with 7.2 OH per nm²", "Selective deposition: MoF₆ [molybdenum hexafluoride], after each inhibitor, on two surfaces. The first is bare TiN(100), and the second is amorphous Al₂O₃ with 7.2 OH per nm²"], "method": "Plane-wave PAW DFT, on periodic slabs. Learned potentials quenched any glass and proposed the poses and paths, and r²SCAN+rVV10 refined the lowest, so it gives the structures, bond lengths and charges. The other functionals' energies are single points on those structures, with hybrids only where the slab has a gap. A lower pose or path may exist, and only a few sorts of first reaction were searched. On a layer those were up to three sorts at what is left of the surface, and one attack on the inhibitor.", "known_errors": "Such calculations failed our test of whether they predict a measured selectivity. A kinetic rule, which we fixed beforehand, turned their energies into a call of growth on one surface, on the other, or with no selectivity. It was right for 22 of 50 published cases (44%), where always saying “no selectivity” is right for 25. Of the 25 selective cases it got 6 and had 3 backwards, and it called 9 of the other 25 selective. Where all the functionals agreed it was right for 19 of 38. On 24 further cases it got 11, as does that same guess. This tests the slabs, the energies and that rule together, and says nothing of any one energy's accuracy. The simpler comparisons of rates that are given here weren't tested themselves, and neither they nor the methods' agreement should be read as a forecast of whether or where a film grows. Each surface is one small, ideal patch, which is taken to stay as it is. A rate is that of the most reactive site that was found, however scarce, so a face with few such sites can seem as reactive as one with many. Steps, grain boundaries, dirt, later reactions, the precursor's decomposition in the gas and the growth of nuclei are left out, so a ratio of first steps' rates isn't a film's selectivity. This method's transition states missed our check against measurements: r²SCAN+rVV10 put 18 of 19, mostly of small molecules on silicon and metals, lower against the gas than experiments do, and was off by 0.38 eV on average (76% of their mean size, or 3.7 decades in a rate at 250 °C), and rev-vdW-DF2 by 0.30 eV (59%). A second check judged r²SCAN+rVV10's mean errors by pass marks that we fixed beforehand. Its measurements are mostly of small molecules, and its desorptions mostly of weakly bound ones, near 200 K. The 55 free-energy barriers to desorption from metals were 22% off, mostly too high, which passes, but is no better than guessing one value for all (rev-vdW-DF2 was 30% off, mostly too low, and misses). Without Au and Ag r²SCAN+rVV10's error is 32%, which would miss. The 31 on bare oxides and graphite were 18% off, which passes (rev-vdW-DF2 was 29% off, and misses). The 20 prefactors of desorption were 1.5 decades off, mostly too high, which only just passes, but is no better than guessing one value for all. The 16 free-energy barriers to a first reaction on metals were 26% off, mostly too low, which misses (rev-vdW-DF2 was 26% off, mostly too low, and misses). The 14 free-energy barriers to a layer's decomposition on metals were 51% off, mostly too high, which misses, and is no better than guessing one value for all (rev-vdW-DF2 was 50% off, and misses). The worst was four times too high, in a perfect layer that left its fragments no free site, and 3 more layers gave no value. The 10 chances that a precursor reacts at a collision were 4.2 decades off, too high in 8, which misses, and is no better than guessing one value for all (rev-vdW-DF2 was 4.0 decades off, too high in 8, and misses). About half of those references are our estimates from the dose that saturates a face, whereas the calculation is for its best site. The 12 chances that H₂ or CH₄ reacts at a collision with a metal were 1.6 decades off, too high in 12, which passes (rev-vdW-DF2 was 1.0 decades off, too high in 10, and passes). The 43 full layers' densities were 27% off, which misses. On metals the outcome was right for 42 of 43 molecules that react on heating, and 18 of 27 that leave whole, which misses. Another 5 of its slowest cases hadn't ended. No rate was checked for a precursor of Mo, Ru or Hf, on a native oxide, or for any precursor on a layer. The Al₂O₃ slab isn't in its lowest form. The values here count from the slab as it was prepared, unless they say otherwise.", "definitions": "Energies are electronic ones, in eV, with no zero-point term. A binding energy, a top and a reaction energy count from the surface and the molecule apart, and are negative where they lie lower. A reaction's top is its highest saddle, or what stands in for one, and its products may lie higher still. Its barrier is that top above the whole molecule's bound state, as it's given. No barrier was searched between that state and the gas or a path's start, so the desorption barrier is taken as the binding's size. A reaction's values are those of the site where its path was followed, and its product may lie lower at another. A table of the fastest reaction's rates takes each method's own fastest at each temperature. But on a layer each reaction's way in from the gas was followed too, and gives the top where it's the harder step. A layer's loss counts from the intact layer, with any co-reactant apart. It's that of one of the better-held molecules, so a weaker one may go sooner, and the last ones later. A method that has no value for it is given r²SCAN+rVV10's in the fates. Those and the uptakes are a freshly dosed layer's, before any co-reactant. A star marks what is bound to the surface, and ·H a molecule or ligand that has taken up a hydrogen.", "rates": {"about": "Rates are by transition-state theory, from each named method's energies on r²SCAN+rVV10's structures, with a value for each temperature. The spread is the range of the methods' logarithms. rev-vdW-DF2 and optB88-vdW are close kin, so their agreement shows little. Gases are ideal, with their translation, rigid rotation, symmetry number and spin. Calculated vibrations are r²SCAN+rVV10's harmonic ones, of the whole molecule and of the surface's light atoms that it engages. A small imaginary one counts as real, and any under 50 cm⁻¹ is raised to that. Vibrations from the clean face are r²SCAN+rVV10's harmonic ones for the same sort of state without the inhibitor, so they leave out any entropy that crowding takes. Estimated vibrations come from a rule of ours, which turns a gas's rigid motions into soft vibrations and is fitted to calculated ones, so their prefactors are only typical ones. On 919 calculated states, most of them outside that fit, it misses the free energy's thermal part by 12% on average (about 13-fold in a rate at 280 °C), and by far more with bulky ligands, so it's shifted to match a like calculated state where there is one. Every site is taken to cover 0.2 nm², to match the calculated one, to ignore its neighbours and to trap each molecule that strikes it while it's empty. Desorption follows from that by detailed balance. “At once” marks a constant over kT/h, about 10¹³ s⁻¹, where this theory fails and no spread is given. A reaction's rate is how fast an unreacted site is converted for good, if that were its only reaction. A product can fall back until its by-product leaves, or until a further step uses it up, which is assumed to take a second. Only the time that a site spends unreacted is counted, unless a reaction's note says otherwise, so a rate can exceed that step's. A layer's group that leaves as a molecule counts as lost only once it's in the gas. An H atom that splits off an arriving molecule on a metal is assumed not to return. The rate includes the wait for a molecule, so it can't exceed the collisions, and methods that all reach that limit may still differ on the barrier. Tunnelling, other conformers and a weakly bound molecule's free gliding are left out, so the spread isn't the whole error. These are single steps on an ideal face, and not rates of growth.", "celsius": [250, 400, 550], "pressures_Pa": {"inhibitor": 100, "co-reactant": 100}}, "surfaces": {"TiN(100)": {"is": "bare TiN(100)", "work_function_eV": {"r²SCAN+rVV10": 2.79}}, "Al₂O₃": {"is": "amorphous Al₂O₃ with 7.2 OH per nm²", "note": "This is one patch of 1.1 nm² of one glass, whose sites differ from each other and from other patches'.", "slab's_band_edges_from_the_vacuum_eV": {"r²SCAN+rVV10": {"highest_filled": -6.72, "lowest_empty": -2.14}, "HSE06-D3(BJ)": {"highest_filled": -7.6, "lowest_empty": -1.92}}}}, "precursor_on_the_clean_surfaces": {"TiN(100)": {"cell": "1.16 nm², 104 atoms before the gas, 3×3 k-points and 570 eV", "whole_molecule": {"held_by": "4 bonds between its F and the face's Ti and 1 bond between its Mo and the face's N", "shortest_distances_Å": {"its F to the face's Ti": 1.97, "its Mo to the face's N": 2.38}, "its_most_stretched_bond": "Mo–F, by 14%", "bader_charge_of_the_bound_molecule_e": -1.62, "binding_energy_eV": {"r²SCAN+rVV10": -5.4, "rev-vdW-DF2": -4.06, "optB88-vdW": -4.42, "spread": "1.34 eV (25%)"}, "vibrations": "calculated", "desorption": {"log10_prefactor_per_second_at_400_C": 17.2, "log10_rate_constant_per_second": {"r²SCAN+rVV10": [-33.7, -22.3, -15.2], "rev-vdW-DF2": [-20.8, -12.3, -7.0], "optB88-vdW": [-24.2, -15.0, -9.1], "spread": [12.9, 8.2]}}}, "fastest_reaction_by_r²SCAN+rVV10_at_400_C": {"equation": "MoF₆ → MoF₅* + F*", "sort": "scission of its Mo–F bond", "lengths_at_its_top_Å": {"Mo–F, parting": 2.56}, "bader_charge_of_the_gas's_atoms_at_its_end_e": -2.02, "reaction_energy_eV": {"r²SCAN+rVV10": -7.09, "rev-vdW-DF2": -5.76, "optB88-vdW": -6.13, "spread": "1.33 eV (19%)"}, "vibrations": "calculated", "log10_prefactor_per_second_at_400_C": 12.6}}}, "inhibitor_on_the_clean_surfaces": {"TiN(100)": {"cell": "1.16 nm², 104 atoms before the gas, 3×3 k-points and 510 eV", "whole_molecule": {"held_by": "2 bonds between its N and the face's Ti", "shortest_distances_Å": {"its N to the face's Ti": 2.5}, "its_most_stretched_bond": "Si–N, by 4%", "bader_charge_of_the_bound_molecule_e": -0.07, "binding_energy_eV": {"rev-vdW-DF2": -1.17, "optB88-vdW": -1.4}, "vibrations": "calculated", "desorption": {"log10_prefactor_per_second_at_400_C": 20.2, "log10_rate_constant_per_second": {"r²SCAN+rVV10": [7.8, 10.6, 12.3], "rev-vdW-DF2": [10.3, 12.5, "at once"], "optB88-vdW": [8.2, 10.9, 12.6], "spread": [2.5, 1.9, null]}}}, "fastest_reaction_by_r²SCAN+rVV10_at_400_C": {"equation": "SiMe₂(NMe₂)₂ → SiMe₂(NMe₂)* + NMe₂*", "doubts": ["Some of these results are doubtful; see the notes after them."], "sort": "scission of its Si–NMe₂ bond", "lengths_at_its_top_Å": {"Si–N, parting": 2.28}, "bader_charge_of_the_gas's_atoms_at_its_end_e": 0.17, "reaction_energy_eV": {"r²SCAN+rVV10": -1.52, "rev-vdW-DF2": -1.19, "optB88-vdW": -1.42, "spread": "0.33 eV (22%)"}, "vibrations": "calculated", "log10_prefactor_per_second_at_400_C": 11.1, "notes_on_the_results": {"doubts": ["By r²SCAN+rVV10 at 400 °C its product mostly falls back, so its rate rests on the assumed further step, and would be higher if that is quicker.", "Its reaction energy is that of a lower form of the product, to which no way was calculated."]}}, "other_reactions": [{"equation": "SiMe₂(NMe₂)₂ → C₆H₁₇N₂Si* + H*, by C–H scission, with the H going to the face's N", "r²SCAN+rVV10": {"reaction_energy_eV": -0.26}, "notes_on_the_results": {"doubts": ["At 400 °C its product mostly falls back."]}}, {"equation": "SiMe₂(NMe₂)₂ → C₆H₁₇N₂Si* + H*, by C–H scission, on the face's metal atoms", "r²SCAN+rVV10": {"reaction_energy_eV": -1.25}}]}, "Al₂O₃": {"cell": "1.11 nm², 111 atoms before the gas, 1×1 k-points and 540 eV", "whole_molecule": {"held_by": "1 bond between its N and the face's Al and 1 hydrogen bond between its N and the face's H", "shortest_distances_Å": {"its N to the face's Al": 2.14, "its N to the face's H": 1.72}, "its_most_stretched_bond": "Si–N, by 6%", "bader_charge_of_the_bound_molecule_e": 0.06, "binding_energy_eV": {"r²SCAN+rVV10": -1.41, "rev-vdW-DF2": -1.26, "optB88-vdW": -1.57, "HSE06-D3(BJ)": -1.4, "ωB97M-V": -1.52, "spread": "0.31 eV (22%)"}, "vibrations": "calculated", "desorption": {"log10_prefactor_per_second_at_400_C": 20.9, "log10_rate_constant_per_second": {"r²SCAN+rVV10": [8.9, 11.6, "at once"], "rev-vdW-DF2": [10.3, 12.7, "at once"], "optB88-vdW": [7.4, 10.4, 12.3], "HSE06-D3(BJ)": [9.0, 11.6, "at once"], "ωB97M-V": [7.8, 10.7, 12.5], "spread": [2.9, 2.3, null]}}}, "fastest_reaction_by_r²SCAN+rVV10_at_400_C": {"equation": "O–H* + SiMe₂(NMe₂)₂ → O–SiMe₂(NMe₂)* + HNMe₂", "sort": "exchange of its NMe₂ with the face's O–H", "lengths_at_its_top_Å": {"O–H, parting": 1.28, "H–N, forming": 1.19, "Si–O, forming": 2.71}, "desorption_barrier_of_the_by_product_eV": {"r²SCAN+rVV10": 0.49, "rev-vdW-DF2": 0.39, "optB88-vdW": 0.53, "HSE06-D3(BJ)": 0.47, "ωB97M-V": 0.49, "spread": "0.14 eV (29%)"}, "vibrations": "calculated", "log10_prefactor_per_second_at_400_C": 11.6}, "other_reactions": [{"equation": "SiMe₂(NMe₂)₂ → SiMe₂(NMe₂)* + NMe₂*, with one of the face's OH pulled off it and onto the Si in the product's settled form, so that the unit has no bond to the face", "doubts": ["Some of these results are doubtful; see the notes after them."], "r²SCAN+rVV10": {"reaction_energy_eV": -1.44}, "notes_on_the_results": {"doubts": ["One of its bonds parts where no saddle was located, so its saddle is that of another stage.", "Its product is a neutral SiC₄H₁₃NO with no bond to the face, which could desorb. That wasn't calculated, so its rate isn't that of anything's staying, and leaves out any escape before that product falls back.", "Its reaction energy is that of a lower form of the product, to which no way was calculated."]}}]}}, "inhibitor_layers": {"TiN(100)": {"form": "a layer of SiC₄H₁₂N and C₂H₆N from SiMe₂(NMe₂)₂, held by Si–N and N–Ti bonds (SiMe₂(NMe₂)₂ → SiC₄H₁₂N* + C₂H₆N*)", "molecules_in_the_cell": 2, "molecules_per_nm2": 1.1, "height_Å": 4.0, "bonds_to_the_face_of_its_largest_fragment": {"Si–N": {"for_each_molecule": 1.0, "mean_Å": 1.73}, "N–Ti": {"for_each_molecule": 1.0, "mean_Å": 2.36}}, "share_of_the_face_hidden_from_above": 0.72, "widest_opening_from_above_Å": 2.9, "widest_opening_with_one_missing_Å": 9.0, "energy_of_adding_the_first_eV": {"r²SCAN+rVV10": -1.53, "rev-vdW-DF2": -1.19, "optB88-vdW": -1.41, "spread": "0.34 eV (22%)"}, "loss_by_heat": {"equation": "C₄H₁₂NSi* → CH₃* + C₃H₉NSi*", "doubts": ["Only the scission of one of each molecule's Si–C bonds was searched. Its other bonds may part far sooner.", "Some of these results are doubtful; see the notes after them."], "reaction_energy_eV": {"r²SCAN+rVV10": 1.44, "rev-vdW-DF2": 1.49, "optB88-vdW": 1.44, "spread": "0.05 eV (3%)"}, "vibrations": "calculated and estimated", "log10_rate_of_crossing_its_top_per_molecule_per_second": {"r²SCAN+rVV10": [-3.3, 0.3, 2.7], "rev-vdW-DF2": [-3.5, 0.2, 2.5], "optB88-vdW": [-3.6, 0.1, 2.4], "spread": [0.3, 0.2, 0.3]}, "notes_on_the_results": {"doubts": ["By r²SCAN+rVV10 at 400 °C its product mostly falls back, so its rate of crossing is an upper limit on its decomposing by this path.", "In C₄H₁₂NSi* → CH₃* + C₃H₉NSi* nothing was followed to the gas. Its products lie where the path ended, which may be far above their lowest places. So the molecule may decompose nearly as fast as it crosses that top."]}}, "loss_by_H₂": {"equation": "C₄H₁₂NSi* + H₂ → C₄H₁₃NSi + H*", "reaction_energy_with_the_by_product_in_the_gas_eV": {"r²SCAN+rVV10": 2.09, "rev-vdW-DF2": 1.86, "optB88-vdW": 2.05, "spread": "0.23 eV (11%)"}, "vibrations": "calculated", "log10_rate_per_molecule_per_second": {"r²SCAN+rVV10": [-19.1, -14.0, -10.7], "rev-vdW-DF2": [-18.4, -13.4, -10.2], "optB88-vdW": [-18.4, -13.4, -10.2], "spread": [0.7, 0.6, 0.5]}, "notes_on_the_results": {"doubts": ["Bonds other than its own changed too, and the energies include that."]}}}, "Al₂O₃": {"form": "a layer of SiC₄H₁₂N from SiMe₂(NMe₂)₂, held by Si–O bonds, in place of some of the face's H (SiMe₂(NMe₂)₂ + H* → SiC₄H₁₂N* + C₂H₇N)", "molecules_in_the_cell": 2, "molecules_per_nm2": 1.8, "height_Å": 3.6, "bonds_to_the_face": {"Si–O": {"for_each_molecule": 1.0, "mean_Å": 1.65}}, "hydrogen_bonds": {"the face's O–H to its N": {"for_each_molecule": 1.0, "mean_Å": 2.12}}, "share_of_the_face_hidden_from_above": 0.73, "widest_opening_from_above_Å": 3.0, "widest_opening_with_one_missing_Å": 7.0, "face's_protons_left_in_the_cell": {"O–H": 6}, "energy_of_adding_the_first_eV": {"r²SCAN+rVV10": -1.49, "rev-vdW-DF2": -1.36, "optB88-vdW": -1.55, "HSE06-D3(BJ)": -1.55, "ωB97M-V": -1.46, "spread": "0.19 eV (13%)"}, "loss_by_heat": {"equation": "C₄H₁₂NOSi* + H* → C₄H₁₃NOSi", "doubts": ["Some of these results are doubtful; see the notes after them."], "note": "In r²SCAN+rVV10 its top is crossed far faster than this, and the rate is set by the escape of what leaves.", "reaction_energy_with_the_by_product_adsorbed_eV": {"r²SCAN+rVV10": 0.38, "rev-vdW-DF2": 0.32, "optB88-vdW": 0.3, "HSE06-D3(BJ)": 0.41, "ωB97M-V": 0.39, "spread": "0.11 eV (29%)"}, "reaction_energy_with_the_by_product_in_the_gas_eV": {"r²SCAN+rVV10": 1.76, "rev-vdW-DF2": 1.56, "optB88-vdW": 1.81, "HSE06-D3(BJ)": 1.86, "ωB97M-V": 1.78, "spread": "0.30 eV (17%)"}, "vibrations": "calculated", "log10_rate_per_molecule_per_second": {"r²SCAN+rVV10": [3.5, 7.0, 9.2], "rev-vdW-DF2": [5.4, 8.5, 10.4], "optB88-vdW": [3.0, 6.6, 8.8], "HSE06-D3(BJ)": [2.5, 6.2, 8.6], "ωB97M-V": [3.3, 6.9, 9.0], "spread": [2.9, 2.3, 1.8]}, "notes_on_the_results": {"doubts": ["The layer is crowded, in that its weakest molecule gains 0.3 eV less than a lone one in r²SCAN+rVV10. Any one molecule's loss can relieve that, so a fast loss may only thin the layer."]}}, "loss_by_H₂": {"equation": "C₄H₁₂NOSi* + H₂ → C₄H₁₃NOSi + H*", "doubts": ["Where a top has no imaginary vibration, its softest one is taken as the reaction's.", "Some of these results are doubtful; see the notes after them."], "reaction_energy_with_the_by_product_in_the_gas_eV": {"r²SCAN+rVV10": 2.37, "rev-vdW-DF2": 2.23, "HSE06-D3(BJ)": 2.31, "ωB97M-V": 2.36}, "vibrations": "calculated", "log10_rate_per_molecule_per_second": {"r²SCAN+rVV10": [-15.1, -11.0], "rev-vdW-DF2": [-15.1, -11.0], "optB88-vdW": [-15.6, -11.3, -8.6], "HSE06-D3(BJ)": [-14.5, -10.5, -8.0], "ωB97M-V": [-14.6, -10.6, -8.1]}, "notes_on_the_results": {"doubts": ["Its top has no imaginary vibration among the atoms that were moved, so it's very flat, or needs more of the face to move.", "The layer is crowded, in that its weakest molecule gains 0.3 eV less than a lone one in r²SCAN+rVV10. Any one molecule's loss can relieve that, so a fast loss may only thin the layer."]}}}}, "precursor_on_a_full_layer": {"TiN(100)": {"note": "These take the layer as given, though r²SCAN+rVV10 doesn't show it to stay at 400 or 550 °C.", "cell": "1.78 nm², with 214 atoms in the slab and its layer, 2×2 k-points and a cutoff of 570 eV", "not_searched": ["No further reaction was searched, since in the learned potential the precursor reacts freely with the face itself."], "whole_molecule": {"held_by": "bonding of its F to the face's Ti and bonding of its Mo to the face's N", "shortest_distances_Å": {"its F to the face's Ti": 2.0}, "height_of_its_Mo_above_the_undisturbed_layer's_highest_heavy_atom_Å": -0.5, "bader_charge_of_the_bound_molecule_e": -1.78, "binding_energy_eV": {"r²SCAN+rVV10": -5.52, "rev-vdW-DF2": -4.11, "optB88-vdW": -4.56, "spread": "1.41 eV (26%)"}, "vibrations": "estimated", "desorption": {"log10_prefactor_per_second_at_400_C": 17.8, "log10_rate_constant_per_second": {"r²SCAN+rVV10": [-34.8, -23.0, -15.6], "rev-vdW-DF2": [-21.2, -12.5, -7.0], "optB88-vdW": [-25.5, -15.9, -9.7], "spread": [13.6, 10.5, 8.6]}}}}, "Al₂O₃": {"note": "These take the layer as given, though r²SCAN+rVV10 doesn't show it to stay at 250 or 400 or 550 °C.", "cell": "1.11 nm², with 145 atoms in the slab and its layer, 1×1 k-points and a cutoff of 570 eV", "whole_molecule": "No adsorbed state in which it stays whole is given.", "other_reactions": [{"equation": "O–[C₄H₁₂NSi]* + MoF₆ → O–MoF₅* + [C₄H₁₂NSi]F, where the inhibitor's group is in square brackets", "doubts": ["Some of these results are doubtful; see the notes after them."], "r²SCAN+rVV10": {"reaction_energy_with_the_by_product_in_the_gas_eV": -0.62}, "notes_on_the_results": {"doubts": ["Its saddle wasn't followed down to the reactants and the products."]}}], "notes_on_the_results": {"doubts": ["No sound bound state of the whole precursor was found."]}}}, "precursor_on_a_layer_with_one_molecule_missing": {"TiN(100)": {"note": "These take the layer as given, though r²SCAN+rVV10 doesn't show it to stay at 400 or 550 °C.", "cell": "1.78 nm², with 187 atoms in the slab and its layer, 2×2 k-points and a cutoff of 570 eV", "not_searched": ["No further reaction was searched, since in the learned potential the precursor reacts freely with the face itself."], "whole_molecule": {"held_by": "bonding of its F to the face's Ti and bonding of its Mo to the face's N", "shortest_distances_Å": {"its F to the face's Ti": 2.0}, "height_of_its_Mo_above_the_undisturbed_layer's_highest_heavy_atom_Å": -0.5, "bader_charge_of_the_bound_molecule_e": -1.71, "binding_energy_eV": {"r²SCAN+rVV10": -5.85, "rev-vdW-DF2": -4.5, "optB88-vdW": -4.9, "spread": "1.35 eV (23%)"}, "vibrations": "estimated", "desorption": {"log10_prefactor_per_second_at_400_C": 17.8, "log10_rate_constant_per_second": {"r²SCAN+rVV10": [-38.0, -25.5, -17.7], "rev-vdW-DF2": [-24.9, -15.4, -9.4], "optB88-vdW": [-28.8, -18.4, -11.8], "spread": [13.1, 10.1, 8.3]}}}, "fastest_reaction_by_r²SCAN+rVV10_at_400_C": {"equation": "MoF₆ → MoF₅* + F*", "sort": "scission of its Mo–F bond", "lengths_at_its_top_Å": {"Mo–F, parting": 2.56}, "reaction_energy_eV": {"r²SCAN+rVV10": -7.47, "rev-vdW-DF2": -6.11, "optB88-vdW": -6.53, "spread": "1.36 eV (18%)"}, "vibrations": "from the clean face and estimated", "log10_prefactor_per_second_at_400_C": 13.2, "notes_on_the_results": {"doubts": ["Its own way in had a hump, which isn't counted, since in the learned potential another pose gets to the face more easily. No path between the two was searched."]}}}, "Al₂O₃": {"note": "These take the layer as given, though r²SCAN+rVV10 doesn't show it to stay at 250 or 400 or 550 °C.", "cell": "1.11 nm², with 128 atoms in the slab and its layer, 1×1 k-points and a cutoff of 570 eV", "doubts": ["Some of these results are doubtful; see the notes after them."], "not_searched": ["The products of scission of its Mo–F bond didn't keep their bonds as DFT relaxed them."], "whole_molecule": {"held_by": "bonding of its Mo to the face's O and hydrogen bonding of its F to the face's H", "shortest_distances_Å": {"its F to the face's H": 2.0, "its Mo to the face's O": 2.11}, "height_of_its_Mo_above_the_undisturbed_layer's_highest_heavy_atom_Å": -1.6, "bader_charge_of_the_bound_molecule_e": -0.36, "binding_energy_eV": {"r²SCAN+rVV10": -1.27, "rev-vdW-DF2": -0.85, "optB88-vdW": -1.1, "HSE06-D3(BJ)": -1.08, "spread": "0.42 eV (33%)"}, "vibrations": "estimated", "desorption": {"log10_prefactor_per_second_at_400_C": 18.0, "log10_rate_constant_per_second": {"r²SCAN+rVV10": [6.3, 8.9, 10.6], "rev-vdW-DF2": [10.3, 12.0, 13.1], "optB88-vdW": [7.9, 10.2, 11.6], "HSE06-D3(BJ)": [8.1, 10.3, 11.7], "spread": [4.0, 3.1, 2.5]}}}, "fastest_reaction_by_r²SCAN+rVV10_at_400_C": {"equation": "O–H* + MoF₆ → O–MoF₅* + HF", "doubts": ["Some of these results are doubtful; see the notes after them."], "sort": "exchange of its F with the face's O–H", "lengths_at_its_top_Å": {"O–H, parting": 1.12, "H–F, forming": 1.24, "Mo–O, forming": 1.92}, "reaction_energy_with_the_by_product_in_the_gas_eV": {"r²SCAN+rVV10": -1.23, "rev-vdW-DF2": -1.0, "optB88-vdW": -1.22, "HSE06-D3(BJ)": -1.27, "spread": "0.27 eV (22%)"}, "desorption_barrier_of_the_by_product_eV": {"r²SCAN+rVV10": 0.63, "rev-vdW-DF2": 0.45, "optB88-vdW": 0.51, "HSE06-D3(BJ)": 0.64, "spread": "0.19 eV (30%)"}, "vibrations": "calculated and from the clean face and estimated", "log10_prefactor_per_second_at_400_C": 13.2, "notes_on_the_results": {"doubts": ["Other bonds changed too, or an inhibitor was pushed up, and the energies include that."]}}, "other_reactions": [{"doubts": ["Its top is a structure with a sum of its reacting bonds' lengths held where, in DFT's own scan along that, the force on its spring changed sign.", "Some of these results are doubtful; see the notes after them."], "r²SCAN+rVV10": {"reaction_energy_with_the_by_product_in_the_gas_eV": -0.65}, "notes_on_the_results": {"doubts": ["Its top is a constrained structure, and no saddle.", "Other bonds changed too, or an inhibitor was pushed up, and the energies include that."]}}], "notes_on_the_results": {"doubts": ["A proton of the surface has already moved in the bound state, from which no path was searched, so a barrier from it is an upper limit, and a rate that waits on it a lower one.", "Other bonds changed too, or an inhibitor was pushed up, and the energies include that.", "D3's coefficients for Mo switch near these structures, by a step of about 0.09 eV for each such atom, so HSE06-D3(BJ)'s values are less sure."]}}}, "comparison": {"about": "These are calculated steps on ideal slabs, and no forecast of whether or where a film grows, even where the methods agree. A rule that we built on such steps called 22 of 50 published cases of selective deposition rightly (44%), where always saying “no selectivity” gets 25. What follows comes from the same states as the rates above. The precursor's uptake is how often an empty site gains it for at least a second. Where the bound molecule stays that long, every collision is assumed to count, less any that a calculated saddle before that state turns back. Otherwise it's the collisions times the chance of its likeliest reaction that leaves its central atom there. It has a range where a product can fall back or carry that atom off, or where the whole molecule, if it ignored its neighbours, would fill most sites but leaves within a second, as the further step that uses that state up takes a second or no time. Where r²SCAN+rVV10 has a by-product leave within that second, its calculated exit is the further step, and gives no range. By our own criterion the inhibitor stays where a lone molecule takes the layer's form within 100 s at 100 Pa, and then can't return to the gas within a second. A form that loses an H to a metal, or an acidic one to a bare metallic nitride's N or a metal's adsorbed O (whose hop to the metal is assumed), stays instead unless it's over 0.2 eV uphill in free energy, with that H adsorbed or gone as H₂ at 0.1 Pa, and always where we lack the H's energy. The layer is then taken to be complete, unless heat removes one of its molecules, or takes one over the top of a scission on a metal (other than a β hydrogen's), within a second, which may only thin it, and the precursor then has no rate. Nor has it where a form that wouldn't last crosses such a top, or loses one of two fragments other than H, sooner than it returns to the gas. Otherwise, where no form stays the surface is taken to be clean, though a few molecules may still break there, and where only another form does, whose layer wasn't calculated, the precursor has no rate. A layer is full by our own cut-off on what a further molecule gains, and a missing molecule's site is as it was before the inhibitor came. Further bonds, cross-links and reactions of a molecule's leftover ligands are left out, and only a few sorts of loss were searched. A form that has given off a by-product is assumed not to return, though on a hydroxylated oxide it might, by taking a neighbouring OH's proton.", "the_inhibitor's_fate": {"TiN(100)": {"note": "These leave out a possible way of decomposing, which wasn't searched.", "r²SCAN+rVV10": ["stays", "doesn't stay", "doesn't stay"], "rev-vdW-DF2": ["doesn't stay", "doesn't stay", "doesn't stay"], "optB88-vdW": ["stays", "doesn't stay", "doesn't stay"]}, "Al₂O₃": {"r²SCAN+rVV10": ["thins or decomposes", "thins or decomposes", "thins or decomposes"], "rev-vdW-DF2": ["thins or decomposes", "thins or decomposes", "thins or decomposes"], "optB88-vdW": ["thins or decomposes", "thins or decomposes", "thins or decomposes"], "HSE06-D3(BJ)": ["thins or decomposes", "thins or decomposes", "thins or decomposes"], "ωB97M-V": ["thins or decomposes", "thins or decomposes", "thins or decomposes"]}}, "log10_of_the_precursor's_uptake_on_TiN(100)_over_that_on_Al₂O₃": {"without the inhibitor": {"r²SCAN+rVV10": [0.0, 0.0, 0.3], "rev-vdW-DF2": [1.1, 2.0, 2.7], "optB88-vdW": [0.1, 0.7, 1.5], "spread": [1.1, 2.0, 2.4]}}, "at_400_C": {"the inhibitor": "By r²SCAN+rVV10, on TiN(100) the inhibitor doesn't stay, and on Al₂O₃ it thins or decomposes. On Al₂O₃ heat removes a better-held molecule of the layer in about 10^-7 s (C₄H₁₂NOSi* + H* → C₄H₁₃NOSi, +1.8 eV). What that leaves can differ from the calculated gap.", "without the inhibitor": "By r²SCAN+rVV10, on TiN(100) the precursor binds by 5.4 eV and stays, and is assumed to be taken up at every collision, which is an upper limit, as any barrier on its way in is left out. On Al₂O₃ the precursor is taken up by reacting (MoF₆ → MoF₅* + F*, with one of the face's O pulled off it and onto the Mo in the product's settled form, so that the unit has no bond to the face), at very roughly 10^4 s⁻¹. On Al₂O₃ the top is approximate, so the rate is rough. On Al₂O₃ part of that reaction's way has no calculated top, so the rate may be too high. Its calculated uptake is within tenfold on the two by r²SCAN+rVV10 and optB88-vdW, but at least tenfold faster on TiN(100) by rev-vdW-DF2. It's over 1 s⁻¹ on both by all 3 methods."}}, "run_times": {"about": "Measured hours of all the calculations that this pair draws on, most of which other records share. A card is a GPU.", "programs": ["dft", "dft", "PET-MAD-S 1.6.0", "dft-python", "simple-dftd3 1.7"], "r²SCAN+rVV10": {"core_hours": 1777.08}, "rev-vdW-DF2": {"core_hours": 144.31}, "optB88-vdW": {"core_hours": 144.36}, "HSE06-D3(BJ)": {"core_hours": 6.47, "card_hours": 0.3}, "ωB97M-V": {"core_hours": 15.2, "card_hours": 0.28}, "searches, and other runs": {"core_hours": 794.66, "card_hours": 0.31}}}